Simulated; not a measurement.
{"formula": "Y3Hf3CoTe2", "space_group": "P-62m", "property": "electric field gradients and quadrupole couplings", "method": {"name": "r²SCAN", "program": "dft", "known_error": "In our tests on 74 crystals, 83 quadrupole couplings of various elements lay typically 10% from the measured ones, and within 25% four times in five, though small ones can be far off."}, "notes": ["The gradients are for atoms at rest. Vzz is the tensor's principal value of largest size. A coupling is the size of eQVzz/h, for the isotope's tabulated quadrupole moment Q (Stone, IAEA, INDC(NDS)-0833, 2021).", "Spin–orbit coupling is left out, which can move the gradients at and beside Hf and Te. In our tests it moved some heavy elements' by next to nothing, and Bi's in Bi₂Se₃ by over half."], "caution": "Some of these results are doubtful; see the notes after them.", "structure": {"cell": {"a": 7.935, "c": 3.918}, "sites": [["Y", "3f", 0.3947, 0, 0], ["Hf", "3g", 0.7816, 0, 0.5], ["Co", "1a", 0, 0, 0], ["Te", "2d", "1/3", "2/3", 0.5]], "relaxed_in": "r²SCAN", "starting_structure": "a calculated one from the Open Quantum Materials Database"}, "values": {"sites": {"Y": {"Vzz_1e21_V_per_m2": 6.84, "asymmetry": 0.97}, "Hf": {"Vzz_1e21_V_per_m2": -14.6, "asymmetry": 0.16, "isotope": "177Hf", "quadrupole_coupling_size_MHz": 1194, "highest_NQR_line_MHz": 255}, "Co": {"Vzz_1e21_V_per_m2": 0.48, "asymmetry": 0.0, "Vzz_axis": "along c", "isotope": "59Co", "quadrupole_coupling_size_MHz": 4.83, "highest_NQR_line_MHz": 1.03}, "Te": {"Vzz_1e21_V_per_m2": -13.9, "asymmetry": 0.0}}}, "ground_state": {"method": "r²SCAN", "program": "dft", "energy_above_hull_meV_per_atom": 117, "magnetic_order": "none"}, "notes_on_the_results": {"notes": ["At Co, a coarser mesh of k-points changes the gradient by 12%.", "By Löwdin's projections, Co's d orbitals hold 7.83 electrons, and dxy + dx²−y² − (dxz + dyz)/2 − dz² is +0.21, with z along the axis of Vzz. These counts move charge from anions to cations, so they compare only between sites with like neighbours, and to about 0.03 electron. A positive imbalance makes Vzz more positive, but uneven p orbitals, which aren't counted, often outweigh it.", "At Y, Hf and Te, a coarser mesh of k-points may change the gradient by up to a quarter, or by 0.04 × 10²¹ V/m² where it is small.", "Where the asymmetry is near 1, Vzz's sign and axis say little."]}, "run_times": {"this_property": ["r²SCAN single point with electric field gradients (9 atoms, 2,541 k-points): 25 s on 16 vCPUs (AMD EPYC).", "r²SCAN single point with electric field gradients (9 atoms, 1,024 k-points): 88 s on 4 vCPUs (Intel Xeon).", "r²SCAN single point (9 atoms, 624 k-points): 2.0 min on 4 vCPUs (Intel Xeon).", "Together these used 21 vCPU-minutes."]}}